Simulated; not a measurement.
{"formula": "BaAg2HfF8", "space_group": "P2/m", "property": "effective masses", "method": {"name": "r²SCAN without spin–orbit coupling or phonons, as the bare bands' conductivity masses, averaged over each edge's carriers at 300 K", "program": "The DFT code and BoltzTraP2 26.3.1", "known_error": "We have no test on bands as narrow as its holes', whose masses depend strongly on the functional, and whose real carriers often hop as small polarons, while in our tests the electrons' masses of 12 semiconductors were 8% off HSE06's."}, "notes": ["A carrier's mass is the harmonic mean over directions.", "The distance to the next band is the least at one k-point, among the states within 0.1 eV of the edge.", "Values are capped at 50 mₑ. A heavier mass is only rough, and the interpolation's noise can make it far too light.", "Coordinates of k are in the reciprocal axes of the conventional cell.", "The remaining notes are on the crystal's structure and ground state.", "r²SCAN puts Cu's and Ag's filled d levels too high, so such a compound's gap is typically 1 to 2 eV too narrow, and can close."], "structure": {"cell": {"a": 4.454, "b": 7.858, "c": 5.586, "beta": 95.83}, "sites": [["Ag", "2i", 0, 0.2472, 0], ["Ba", "1g", 0.5, 0, 0.5], ["Hf", "1h", 0.5, 0.5, 0.5], ["F", "2m", -0.0207, 0, 0.2459], ["F", "2n", 0.1121, 0.5, 0.2834], ["F", "4o", 0.3922, 0.3061, 0.7121]], "relaxed_in": "r²SCAN", "starting_structure": "a calculated one from the Alexandria database"}, "values": {"electron_mass_mₑ": 0.6, "electron_masses_by_direction_mₑ": {"at 7° from a": 0.65, "across that direction": 0.58}, "electron_density_of_states_mass_mₑ": 0.59, "effective_density_of_conduction_states_at_300_K_per_cm3": 1.2e+19, "conduction_bottom_at": "Γ", "distance_to_the_next_conduction_band_eV": 2.02, "hole_mass_mₑ": 7.7, "hole_masses_by_direction_mₑ": {"along b": 3.2, "normal to the ab plane": 16, "along a": "over 50"}, "hole_density_of_states_mass_mₑ": 14, "effective_density_of_valence_states_at_300_K_per_cm3": 1.3e+21, "valence_top_at": "zone-boundary point k = (0.5, 0, 0)", "distance_to_the_next_valence_band_eV": 0.29}, "ground_state": {"method": "r²SCAN", "program": "dft", "energy_above_hull_meV_per_atom": 97, "magnetic_order": "none"}, "notes_on_the_results": {"notes": ["The valence band comes within 0.02 eV of its top at Γ too.", "Holes, whose edge lies at the zone-boundary point k = (0.5, 0, 0): 3.16 mₑ along b, 15.8 normal to the ab plane and 130 along a, with a harmonic mean of 7.74. Their band comes within 0.02 eV of that edge at Γ, where the gap counts as direct. Their density-of-states mass, with all bands and valleys, is 13.8 mₑ. At the edge's own wavevector, the next band lies 0.51 eV lower. Among the states within 0.1 eV of the edge, that vertical distance falls to about 0.29 eV."]}, "run_times": {"this_property": ["r²SCAN single point with band energies, 5 runs (12 atoms, 48 k-points): from 11 s (bands at 92 k-points) to 18 s (bands at 320 k-points) on 16 vCPUs (AMD EPYC), summing to 67 s.", "r²SCAN single point with band energies (12 atoms, 48 k-points, bands at 1 k-point): 8 s on 4 vCPUs (AMD EPYC).", "BoltzTraP2, band interpolation and Boltzmann transport (12 atoms, 4 bands, 489 irreducible k-points): 8 s on 4 vCPUs (AMD EPYC).", "Together these used 19 vCPU-minutes."]}}